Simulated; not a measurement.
{"formula": "Mn3CoRh2As3", "space_group": "Amm2", "property": "plasma frequency and Fermi velocity", "method": {"name": "r²SCAN", "program": "The DFT code and BoltzTraP2 26.3.1", "known_error": "In our tests on 28 metals, its plasma frequencies missed the measured ones by 13% in the median and were mostly too high, most of all in the magnets Fe and FeSn, at 1.7 and 2.6 times the measured."}, "notes": ["BoltzTraP2 interpolated the bands from 660 irreducible k-points. The sums over the Fermi surface are at 300 K, without spin–orbit coupling. The plasma frequency is Drude's, unscreened. All electrons are taken to have one mean free path λ, which isn't calculated. Correlations that make electrons heavier are left out.", "These are the figures of the magnetic order that is given, and can change much with that order.", "The remaining notes are on the crystal's structure and ground state.", "r²SCAN puts the magnetic metals Cr, Fe and Co too low in energy beside many of their compounds, so one that has been made can seem unstable, most of all where that element is among its competing phases.", "r²SCAN can give a metal moments that are too large, or that the real one lacks, and can choose the wrong order.", "r²SCAN's large moments on Mn made several metals' volumes over 5% too large in our tests."], "values": {"plasma_frequency_eV": 2.54, "rms_fermi_velocity_1e5_m_per_s": 2.48, "resistivity_times_mean_free_path_1e-16_ohm_m2": 21.8, "lowest_plasma_frequency_eV": 2.23, "highest_plasma_frequency_eV": 2.96, "resistivity_times_mean_free_path_along_best_axis_1e-16_ohm_m2": 15.8, "resistivity_times_mean_free_path_along_worst_axis_1e-16_ohm_m2": 28.8, "spin_polarisation_of_current_percent": 25}, "structure": {"cell": {"a": 3.68, "b": 11.144, "c": 6.345}, "sites": [["Mn", "2a", 0, 0, 0], ["Mn", "4d", 0, 0.2072, 0.3947], ["Co", "2b", 0.5, 0, 0.3356], ["Rh", "4e", 0.5, 0.1292, 0.7241], ["As", "2a", 0, 0, 0.572], ["As", "4e", 0.5, 0.1621, 0.1051]], "relaxed_in": "r²SCAN", "starting_structure": "a calculated one from the Materials Project"}, "ground_state": {"method": "r²SCAN", "program": "dft", "energy_above_hull_meV_per_atom": 15, "magnetic_order": "ferrimagnetic"}, "notes_on_the_results": {"notes": ["The plasma frequency is 2.96 eV along a, 2.38 along c and 2.23 along b, with a root mean square of 2.54.", "The resistivity times λ is 15.8 × 10⁻¹⁶ Ω m² along a, 25.5 along c and 28.8 along b, with a harmonic mean of 21.8.", "The mean plasma frequency is 2.01 eV for the majority spin and 1.56 eV for the minority spin, which add in squares. In these sums the two spins have 0.28 and 0.30 states per eV and atom, with root-mean-square velocities of 2.80 and 2.13 × 10⁵ m/s. With one relaxation time, the current's spin polarisation is 25%, in favour of the majority spin."]}, "run_times": {"this_property": ["r²SCAN single point with band energies, 6 runs (9 atoms, 768 k-points, spin-polarised): from 39 s (bands at 100 k-points) to 62 s (bands at 320 k-points) on 16 vCPUs (AMD EPYC), summing to 5.1 min.", "BoltzTraP2, band interpolation and Boltzmann transport, 3 runs (9 atoms): from 5 s (10 bands, 100 irreducible k-points) to 8 s (12 bands, 660 irreducible k-points) on 4 vCPUs (Intel Xeon), summing to 18 s.", "Together these used 83 vCPU-minutes."]}}